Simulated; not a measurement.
{"series": "Mo(C6H6)2* + O* → Mo(cyclo[CCHCHCHCHCH])(C6H6)* + OH* (C6H6 is benzene, C6H6), on the clean faces of conductors", "what_changes": "the face", "about": "These values are gathered from the members' own records, and the series may have further members that aren't given here. A pair of members is compared in the methods that have both. The methods disagree on it if two put it in opposite orders, each by more than any stated margin, and it's otherwise too close to tell if one is within that margin. Signs are counted likewise. A percentage is null where the mean size is within the margin. Agreement between methods doesn't show that they're right.", "quantities": [{"quantity": "the reaction's energy, in eV", "methods_and_checks": ["Plane-wave PAW DFT. rev-vdW-DF2 made the structures and vibrations, from starts that learned potentials proposed, and r²SCAN+rVV10, optB88-vdW and RPBE are single points on those structures. optB88-vdW is close kin to rev-vdW-DF2, so their agreement shows little, and RPBE has no dispersion, so it binds large fragments too weakly. A star marks what is adsorbed. Each fragment is alone in its cell on a clean face, where a film that grows is crowded and rough. Energies are electronic, with no zero-point energy unless they say so. Against 9 binding energies of H, O and small molecules on Ru, Rh and Ir, derived from measurements, the mean absolute error was 0.33 eV (29% of the mean size) in rev-vdW-DF2, 0.49 (43%) in r²SCAN+rVV10, 0.33 (29%) in optB88-vdW and 0.29 (25%) in RPBE. In rev-vdW-DF2, all of them were too strong. RPBE's error is mostly that of NH₃ and two alkanes, which it binds too weakly or not at all. In rev-vdW-DF2, 7 differences between them of over 0.2 eV (0.61 on average) were 25% off, and 100% had the right sign. So rev-vdW-DF2 missed our pass mark (0.2 eV and 25%, with differences under 50% off and 85% right in sign). Trends between faces are barely tested. No measured case had a halogen, a precursor or a large ligand, or was on Mo or a compound. In all 26 whole reactions that were checked against tabulated enthalpies (of metal halides, carbonyls and RuO₄), all four methods put the way from the gaseous precursor to the film too far uphill, by a mean 1.6 to 1.9 eV a molecule (47% to 57% of the mean size). Their spread doesn't show this error, and how it's shared among the steps is unknown."], "members": [{"member": "Mo(110)", "note": "Mo(C6H6)2* is taken as it lands from the gas, with no full bond from its Mo to the slab. A form with one may be much lower, and may be the one in which it lands on another face. Mo(cyclo[CCHCHCHCHCH])(C6H6)* has a ring that lies on the slab, and holds its Mo by only one carbon, so it's well on the way to splitting.", "rev-vdW-DF2": -2.47, "r²SCAN+rVV10": -2.69, "optB88-vdW": -2.32, "RPBE": -1.39}, {"member": "Mo(111)", "note": "Mo(C6H6)2* is taken as it lands from the gas, with no full bond from its Mo to the slab. A form with one may be much lower, and may be the one in which it lands on another face. Mo(cyclo[CCHCHCHCHCH])(C6H6)* has a ring that lies on the slab, and holds its Mo by only one carbon, so it's well on the way to splitting.", "rev-vdW-DF2": -3.29, "r²SCAN+rVV10": -3.54, "optB88-vdW": -3.15, "RPBE": -2.52}, {"member": "Mo(321)", "note": "Mo(C6H6)2* has a ring that lies on the slab, and holds its Mo by only one carbon, so it's well on the way to splitting. Mo(cyclo[CCHCHCHCHCH])(C6H6)* has a ring that lies on the slab, and holds its Mo by only one carbon, so it's well on the way to splitting.", "rev-vdW-DF2": -0.2, "r²SCAN+rVV10": -0.21, "optB88-vdW": -0.23, "RPBE": -0.39}], "agreement": {"margin": 0.05, "all methods but RPBE": {"on_each_member's_sign": {"agree": 3, "disagree": 0}, "on_each_pair's_order": {"agree": 3, "disagree": 0}}, "all methods": {"on_each_member's_sign": {"agree": 3, "disagree": 0}, "on_each_pair's_order": {"agree": 3, "disagree": 0}}, "r²SCAN+rVV10 against rev-vdW-DF2": {"on_each_member's_sign": {"agree": 3, "disagree": 0}, "on_each_pair's_order": {"agree": 3, "disagree": 0}, "mean_difference": -0.16, "mean_absolute_difference_as_percent_of_the_mean_size": 8.1, "mean_absolute_difference_in_changes_between_members_as_percent_of_their_mean_size": 7.8}, "optB88-vdW against rev-vdW-DF2": {"on_each_member's_sign": {"agree": 3, "disagree": 0}, "on_each_pair's_order": {"agree": 3, "disagree": 0}, "mean_difference": 0.0867, "mean_absolute_difference_as_percent_of_the_mean_size": 5.4, "mean_absolute_difference_in_changes_between_members_as_percent_of_their_mean_size": 5.8}, "RPBE against rev-vdW-DF2": {"on_each_member's_sign": {"agree": 3, "disagree": 0}, "on_each_pair's_order": {"agree": 3, "disagree": 0}, "mean_difference": 0.553, "mean_absolute_difference_as_percent_of_the_mean_size": 34.2, "mean_absolute_difference_in_changes_between_members_as_percent_of_their_mean_size": 41.1}}}, {"quantity": "the barrier, as the rise from the reactants to the highest of them, the top and the products, in eV", "methods_and_checks": ["Plane-wave PAW DFT. rev-vdW-DF2 made the structures and vibrations, from starts that learned potentials proposed, and r²SCAN+rVV10, optB88-vdW and RPBE are single points on those structures. optB88-vdW is close kin to rev-vdW-DF2, so their agreement shows little, and RPBE has no dispersion, so it binds large fragments too weakly. A star marks what is adsorbed. Each fragment is alone in its cell on a clean face, where a film that grows is crowded and rough. Energies are electronic, with no zero-point energy unless they say so. Against 15 barriers of small molecules on Ru, Rh, Ir and NiAl, derived from measurements (three are those of functionals that match molecular beams, one of them RPBE), the mean absolute error was 0.41 eV (46% of the mean size) in rev-vdW-DF2, 0.50 (55%) in r²SCAN+rVV10, 0.35 (39%) in optB88-vdW and 0.16 (18%) in RPBE. On average rev-vdW-DF2 put the 7 from the gas 0.56 eV (77%) too low, the 5 splittings on the surface 0.29 eV (31%) too low and the 3 recombinations 0.28 eV (22%) too high. In rev-vdW-DF2, 29 differences between them of over 0.2 eV (0.87 on average) were 58% off, and 86% had the right sign. So rev-vdW-DF2 missed our pass mark (0.2 eV and 25%, with differences under 50% off and 85% right in sign). RPBE met it. Trends between faces are barely tested. No measured case had a halogen, a precursor or a large ligand, or was on Mo or a silicide. In all 26 whole reactions that were checked against tabulated enthalpies (of metal halides, carbonyls and RuO₄), all four methods put the way from the gaseous precursor to the film too far uphill, by a mean 1.6 to 1.9 eV a molecule (47% to 57% of the mean size). Their spread doesn't show this error, and how it's shared among the steps is unknown."], "members": [{"member": "Mo(110)", "note": "Mo(C6H6)2* is taken as it lands from the gas, with no full bond from its Mo to the slab. A form with one may be much lower, and may be the one in which it lands on another face. Mo(cyclo[CCHCHCHCHCH])(C6H6)* has a ring that lies on the slab, and holds its Mo by only one carbon, so it's well on the way to splitting.", "rev-vdW-DF2": 1.35, "r²SCAN+rVV10": 1.41, "optB88-vdW": 1.4, "RPBE": 1.45}, {"member": "Mo(111)", "note": "Mo(C6H6)2* is taken as it lands from the gas, with no full bond from its Mo to the slab. A form with one may be much lower, and may be the one in which it lands on another face. Mo(cyclo[CCHCHCHCHCH])(C6H6)* has a ring that lies on the slab, and holds its Mo by only one carbon, so it's well on the way to splitting.", "rev-vdW-DF2": 0.87, "r²SCAN+rVV10": 0.88, "optB88-vdW": 0.91, "RPBE": 0.86}, {"member": "Mo(321)", "note": "Mo(C6H6)2* has a ring that lies on the slab, and holds its Mo by only one carbon, so it's well on the way to splitting. Mo(cyclo[CCHCHCHCHCH])(C6H6)* has a ring that lies on the slab, and holds its Mo by only one carbon, so it's well on the way to splitting. ", "rev-vdW-DF2": 1.48, "r²SCAN+rVV10": 1.55, "optB88-vdW": 1.69, "RPBE": 1.99}], "agreement": {"margin": 0.05, "all methods but RPBE": {"on_each_member's_sign": {"agree": 3, "disagree": 0}, "on_each_pair's_order": {"agree": 3, "disagree": 0}}, "all methods": {"on_each_member's_sign": {"agree": 3, "disagree": 0}, "on_each_pair's_order": {"agree": 3, "disagree": 0}}, "r²SCAN+rVV10 against rev-vdW-DF2": {"on_each_member's_sign": {"agree": 3, "disagree": 0}, "on_each_pair's_order": {"agree": 3, "disagree": 0}, "mean_difference": 0.0467, "mean_absolute_difference_as_percent_of_the_mean_size": 3.8, "mean_absolute_difference_in_changes_between_members_as_percent_of_their_mean_size": 9.8}, "optB88-vdW against rev-vdW-DF2": {"on_each_member's_sign": {"agree": 3, "disagree": 0}, "on_each_pair's_order": {"agree": 3, "disagree": 0}, "mean_difference": 0.1, "mean_absolute_difference_as_percent_of_the_mean_size": 8.1, "mean_absolute_difference_in_changes_between_members_as_percent_of_their_mean_size": 27.9}, "RPBE against rev-vdW-DF2": {"on_each_member's_sign": {"agree": 3, "disagree": 0}, "on_each_pair's_order": {"agree": 3, "disagree": 0}, "mean_difference": 0.2, "mean_absolute_difference_as_percent_of_the_mean_size": 16.8, "mean_absolute_difference_in_changes_between_members_as_percent_of_their_mean_size": 85.2}}}]}